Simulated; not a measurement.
{"material": "amorphous SiO₂/largely crystalline HfO₂ with an oxide layer of 50% Mg and 50% Th", "family": "dipole layers between amorphous silica and largely crystalline hafnia", "design": {"dopant": "Th", "codopant": "Mg", "share": 50}, "added_cations_1e14_per_cm2": {"Mg": 3.63, "Th": 3.63}, "method": "Learned potentials made this structure. NEP89 quenched the two films, and PET-MAD relaxed them, and then, with every mass set to 25 u, melted the middle of the stack at 5000 K, held it at 3200 K for 4.5 ps, cooled it to 1400 K in 9 ps and then to 100 K, and relaxed it. r²SCAN at 500 eV (PAW, Γ point, dipole correction) then relaxed it for up to 12 steps, towards 0.12 eV/Å. Atoms tagged 0 stayed where the potentials put them, and those tagged 2 moved as one body. The undoped stacks' and crystalline oxides' values were calculated beforehand in the DFT code, with the same PAW files. A threshold shift is the vacuum step of a blank, which is the same stack with a layer of HfO₂, less this stack's.", "check_against_measurements": "This method missed its check: for six elements, differences between mean shifts were 0.32 V off, where 0.25 was allowed and predicting no change gives 0.44. That supports a large change's direction, and not its size. The other quantities are unchecked. No measured shift was compared for Th.", "limits": "There is no silicon channel, gate metal or fixed charge, and the layer was put at the interface by hand. The potentials have no explicit long-range electrostatics. PET-MAD's energies favour large dipoles more than r²SCAN's do, so it probably exaggerates differences between layers. The slab's free faces can set its gap. The melt's height is fixed by an assumed volume for each oxide, which the added thickness mostly repeats.", "note": "This is one small glass. Its step scatters from glass to glass by 0.6 to 1.2 V, depending on the layer, so only the mean of many is a prediction. A state's shares are as the DFT code divides it among the atoms, and another division would give other shares.", "zero_of_the_shifts": "The blank only adds HfO₂ to HfO₂, which should shift nothing, yet its vacuum step lies 0.26 ± 0.05 V from that of the stack with no layer, for an unknown cause. So the zero of these shifts is unsure by about that much, and those from the blank were mostly more negative than the measured ones.", "threshold_shift_of_all_cells_V": {"mean": -0.279, "standard_error": 0.066, "cells": 128, "mean_from_the_stack_with_no_layer": -0.014}, "r2SCAN": {"vacuum_step_hafnia_less_silica_eV": -1.643, "slab_gap_eV": 3.723, "highest_filled_state_shares": {"Si": 0.04, "O": 0.94, "Hf": 0.0, "Th": 0.0, "Mg": 0.02}, "lowest_empty_state_shares": {"Si": 0.0, "O": 0.4, "Hf": 0.6, "Th": 0.0, "Mg": 0.0}, "threshold_shift_V": 0.27, "largest_force_left_eV_per_angstrom": 0.079, "dopants": {"Mg": {"effective_coordination_number": 3.88, "oxygen_bond_angstrom": 1.972, "share_of_its_oxygens_on_Si": 0.69, "share_of_its_oxygens_on_Hf": 0.56}, "Th": {"effective_coordination_number": 4.97, "oxygen_bond_angstrom": 2.308, "share_of_its_oxygens_on_Si": 0.57, "share_of_its_oxygens_on_Hf": 0.7}}, "Si_O_Si_bridges": 36, "oxygens_on_one_Si": 24, "O_O_bonds": 0}, "structure_from_the_learned_potentials": {"cell_angstrom": [10.5, 10.5, 29.0], "elements": "Si Si Si O Si O Si O O O O Si Si Si Si O O Si O Si Si O O Si O Si O O Si O O Si O Si O Si Si O Si Si Si O O O O O O O O Si O O O O Si O O O O O O O O O O O O O O O O O O Hf Hf O O O O O O O O O Hf O O O O O O O O Hf O O O Hf O Hf O O Hf O Hf Hf Hf O O O Hf O O Hf Hf O O Hf O O Hf Hf O O O Hf Hf O O Hf Hf O Hf O O O O Hf Hf O O Hf O O O O Th O O O O Th O Mg Th Mg Th Mg O O O O Mg O", "tags": "10111100011101110101110110100110100001000111000001010100100100000101011121111211211122212221211122121122112222222211222211212111121121211212122111111111111111111111", "positions_angstrom": [[2.801, 6.698, 11.439], [4.583, 10.281, 6.203], [5.519, 5.954, 11.114], [0.412, 0.278, 11.777], [2.48, 8.303, 13.706], [8.526, 3.911, 10.111], [7.96, 3.932, 8.589], [3.571, 0.845, 5.445], [2.392, 4.998, 7.707], [6.025, 3.536, 17.859], [5.922, 6.856, 9.784], [8.191, 9.763, 13.433], [2.43, 1.911, 5.962], [6.607, 2.348, 16.81], [4.066, 3.339, 10.232], [2.969, 0.651, 9.877], [4.439, 0.126, 7.806], [2.905, 2.59, 12.797], [9.932, 1.533, 7.461], [2.738, 6.205, 15.797], [9.667, 10.206, 10.906], [4.297, 6.612, 11.986], [4.771, 2.489, 8.984], [8.921, 7.28, 14.95], [4.902, 4.675, 10.327], [3.667, 1.329, 8.608], [2.986, 6.767, 9.833], [2.744, 3.464, 5.534], [8.448, 7.494, 6.76], [7.83, 6.437, 15.83], [3.88, 8.963, 14.035], [3.612, 7.319, 6.49], [2.489, 3.637, 9.936], [7.721, 10.218, 6.021], [0.664, 5.128, 5.841], [2.115, 6.365, 8.538], [6.062, 6.389, 8.228], [3.02, 3.848, 13.84], [2.249, 4.91, 6.082], [8.604, 1.15, 8.315], [9.87, 1.815, 5.858], [1.718, 5.578, 11.87], [10.444, 8.928, 10.128], [9.035, 6.695, 10.552], [9.361, 3.34, 5.52], [0.924, 1.578, 5.393], [7.606, 2.42, 8.13], [9.434, 7.773, 8.038], [8.337, 8.736, 5.719], [9.919, 7.452, 9.531], [4.711, 6.505, 7.368], [4.096, 2.618, 11.707], [7.852, 10.403, 7.634], [8.383, 9.845, 11.796], [9.651, 4.77, 6.264], [9.295, 4.494, 7.836], [0.633, 6.317, 9.205], [6.132, 10.405, 5.676], [3.072, 6.178, 5.434], [9.337, 0.227, 14.061], [4.128, 8.732, 5.904], [7.008, 7.414, 7.454], [8.808, 6.131, 5.929], [6.715, 4.896, 8.218], [2.352, 7.602, 7.5], [1.245, 9.162, 14.272], [8.712, 0.802, 5.278], [2.278, 8.188, 12.022], [2.51, 1.845, 7.589], [9.157, 0.8, 9.796], [6.619, 5.584, 12.159], [1.357, 2.766, 12.253], [8.645, 1.705, 23.649], [1.367, 7.112, 19.659], [1.09, 10.407, 19.803], [2.188, 8.979, 18.879], [7.812, 1.594, 19.617], [8.615, 3.456, 21.694], [1.043, 0.835, 15.818], [9.941, 4.528, 12.391], [0.96, 8.691, 23.722], [3.222, 3.738, 18.766], [4.968, 9.182, 19.767], [5.623, 8.925, 16.568], [4.769, 5.194, 22.178], [8.648, 8.698, 23.658], [8.612, 10.445, 21.702], [0.66, 5.177, 19.964], [5.889, 3.447, 21.882], [3.399, 1.698, 23.66], [8.618, 6.956, 21.693], [0.033, 1.803, 20.163], [0.645, 6.95, 21.893], [1.537, 3.342, 19.756], [4.116, 5.41, 16.189], [0.522, 7.024, 17.905], [3.4, 8.689, 23.649], [7.359, 6.947, 23.275], [10.423, 0.158, 18.206], [10.025, 5.202, 22.18], [0.375, 3.032, 14.623], [8.206, 2.253, 16.774], [7.353, 3.451, 23.275], [3.366, 6.927, 21.7], [7.315, 7.86, 17.365], [4.123, 8.472, 18.032], [10.025, 8.697, 22.191], [3.359, 10.45, 21.704], [3.36, 3.438, 21.695], [3.398, 5.185, 23.655], [10.025, 1.699, 22.187], [0.958, 1.7, 23.717], [0.955, 5.199, 23.712], [7.356, 10.449, 23.283], [6.508, 0.015, 19.625], [9.276, 8.387, 16.15], [0.637, 3.449, 21.896], [2.11, 10.445, 23.292], [6.209, 8.695, 23.706], [0.638, 10.446, 21.909], [6.888, 3.438, 19.876], [4.579, 5.271, 18.322], [6.204, 5.198, 23.704], [3.556, 10.371, 17.264], [8.645, 5.206, 23.645], [9.379, 1.94, 18.37], [3.966, 1.714, 18.189], [8.602, 3.886, 18.925], [2.428, 1.401, 19.432], [2.108, 6.941, 23.285], [0.615, 1.099, 13.872], [7.659, 9.392, 18.599], [4.768, 1.699, 22.184], [0.094, 8.661, 20.201], [6.206, 1.704, 23.708], [2.814, 1.164, 13.581], [5.261, 1.808, 19.998], [4.776, 8.693, 22.182], [0.902, 4.796, 13.786], [5.884, 10.448, 21.898], [3.458, 2.442, 16.437], [2.109, 3.445, 23.283], [5.891, 6.943, 21.884], [8.342, 6.568, 18.463], [5.942, 1.009, 17.57], [5.628, 6.956, 18.047], [0.429, 3.995, 10.502], [2.424, 6.692, 14.212], [8.432, 8.15, 13.696], [0.507, 3.181, 17.946], [5.914, 2.452, 15.371], [9.635, 5.358, 17.407], [2.77, 7.681, 16.494], [1.987, 9.946, 10.91], [4.911, 0.04, 15.167], [4.386, 3.697, 15.233], [0.877, 9.257, 16.59], [8.336, 5.303, 11.611], [6.739, 10.19, 13.983], [10.1, 6.209, 14.649], [5.511, 4.945, 20.059], [3.223, 6.608, 18.911], [1.539, 2.831, 16.226], [1.566, 5.066, 15.959]]}, "structure_after_r2SCAN": {"cell_angstrom": [10.5, 10.5, 29.0], "elements": "Si Si Si O Si O Si O O O O Si Si Si Si O O Si O Si Si O O Si O Si O O Si O O Si O Si O Si Si O Si Si Si O O O O O O O O Si O O O O Si O O O O O O O O O O O O O O O O O O Hf Hf O O O O O O O O O Hf O O O O O O O O Hf O O O Hf O Hf O O Hf O Hf Hf Hf O O O Hf O O Hf Hf O O Hf O O Hf Hf O O O Hf Hf O O Hf Hf O Hf O O O O Hf Hf O O Hf O O O O Th O O O O Th O Mg Th Mg Th Mg O O O O Mg O", "tags": "10111100011101110101110110100110100001000111000001010100100100000101011121111211211122212221211122121122112222222211222211212111121121211212122111111111111111111111", "positions_angstrom": [[2.815, 6.7, 11.422], [4.583, 10.281, 6.203], [5.57, 5.975, 11.141], [0.435, 0.269, 11.753], [2.502, 8.375, 13.645], [8.524, 3.922, 10.109], [7.96, 3.932, 8.589], [3.571, 0.845, 5.445], [2.392, 4.998, 7.707], [6.026, 3.666, 17.796], [5.906, 6.862, 9.78], [8.186, 9.859, 13.387], [2.43, 1.911, 5.962], [6.607, 2.48, 16.739], [4.135, 3.349, 10.249], [2.948, 0.664, 9.867], [4.439, 0.126, 7.806], [2.936, 2.621, 12.778], [9.932, 1.533, 7.461], [2.743, 6.321, 15.761], [9.682, 10.218, 10.887], [4.296, 6.572, 11.984], [4.771, 2.489, 8.984], [8.882, 7.352, 14.898], [5.062, 4.617, 10.408], [3.667, 1.329, 8.608], [3.003, 6.75, 9.82], [2.744, 3.464, 5.534], [8.448, 7.494, 6.76], [7.779, 6.533, 15.782], [3.901, 9.035, 13.968], [3.612, 7.319, 6.49], [2.58, 3.732, 9.965], [7.721, 10.218, 6.021], [0.664, 5.128, 5.841], [2.115, 6.365, 8.538], [6.062, 6.389, 8.228], [3.021, 3.936, 13.756], [2.249, 4.91, 6.082], [8.604, 1.15, 8.315], [9.87, 1.815, 5.858], [1.704, 5.615, 11.857], [10.466, 8.944, 10.102], [9.017, 6.746, 10.561], [9.361, 3.34, 5.52], [0.924, 1.578, 5.393], [7.606, 2.42, 8.13], [9.434, 7.773, 8.038], [8.337, 8.736, 5.719], [9.918, 7.458, 9.53], [4.711, 6.505, 7.368], [4.136, 2.579, 11.702], [7.852, 10.403, 7.634], [8.375, 9.9, 11.751], [9.651, 4.77, 6.264], [9.295, 4.494, 7.836], [0.634, 6.329, 9.206], [6.132, 10.405, 5.676], [3.072, 6.178, 5.434], [9.347, 0.316, 14.007], [4.128, 8.732, 5.904], [7.008, 7.414, 7.454], [8.808, 6.131, 5.929], [6.715, 4.896, 8.218], [2.352, 7.602, 7.5], [1.258, 9.22, 14.217], [8.712, 0.802, 5.278], [2.307, 8.21, 11.971], [2.51, 1.845, 7.589], [9.19, 0.822, 9.783], [6.681, 5.716, 12.208], [1.399, 2.696, 12.192], [8.696, 1.861, 23.585], [1.384, 7.264, 19.6], [1.093, 10.556, 19.729], [2.201, 9.125, 18.826], [7.826, 1.731, 19.583], [8.666, 3.612, 21.631], [1.047, 0.924, 15.756], [9.977, 4.542, 12.361], [1.012, 8.847, 23.658], [3.219, 3.89, 18.728], [5.002, 9.316, 19.714], [5.621, 9.067, 16.522], [4.821, 5.349, 22.115], [8.7, 8.853, 23.594], [8.664, 10.6, 21.639], [0.648, 5.328, 19.888], [5.941, 3.602, 21.818], [3.451, 1.853, 23.597], [8.669, 7.111, 21.629], [0.032, 1.948, 20.099], [0.696, 7.105, 21.829], [1.529, 3.484, 19.676], [4.12, 5.529, 16.14], [0.543, 7.181, 17.85], [3.452, 8.844, 23.585], [7.41, 7.102, 23.211], [10.439, 0.293, 18.132], [10.076, 5.357, 22.116], [0.416, 3.122, 14.55], [8.206, 2.369, 16.711], [7.405, 3.607, 23.211], [3.417, 7.082, 21.637], [7.307, 7.988, 17.294], [4.137, 8.616, 17.978], [10.076, 8.852, 22.128], [3.411, 10.606, 21.64], [3.412, 3.593, 21.631], [3.45, 5.34, 23.591], [10.077, 1.854, 22.123], [1.01, 1.855, 23.653], [1.007, 5.355, 23.649], [7.408, 10.604, 23.219], [6.52, 0.164, 19.507], [9.265, 8.443, 16.105], [0.689, 3.604, 21.832], [2.161, 10.6, 23.228], [6.261, 8.85, 23.643], [0.69, 10.602, 21.845], [6.893, 3.578, 19.8], [4.578, 5.41, 18.267], [6.255, 5.353, 23.64], [3.575, 10.517, 17.208], [8.697, 5.361, 23.582], [9.372, 2.056, 18.307], [3.967, 1.857, 18.133], [8.604, 4.008, 18.837], [2.429, 1.554, 19.381], [2.16, 7.096, 23.222], [0.632, 1.172, 13.808], [7.68, 9.573, 18.472], [4.82, 1.854, 22.121], [0.112, 8.813, 20.143], [6.258, 1.86, 23.644], [2.873, 1.247, 13.65], [5.27, 1.962, 19.937], [4.828, 8.848, 22.118], [0.901, 4.904, 13.756], [5.936, 10.603, 21.834], [3.46, 2.604, 16.405], [2.16, 3.6, 23.22], [5.942, 7.099, 21.82], [8.338, 6.725, 18.407], [5.951, 1.149, 17.521], [5.619, 7.089, 17.988], [0.472, 3.975, 10.493], [2.436, 6.774, 14.171], [8.423, 8.252, 13.663], [0.501, 3.302, 17.876], [5.906, 2.575, 15.304], [9.655, 5.51, 17.375], [2.78, 7.805, 16.438], [1.947, 9.901, 10.804], [4.889, 0.155, 15.084], [4.388, 3.829, 15.16], [0.858, 9.351, 16.519], [8.359, 5.31, 11.598], [6.741, 10.313, 13.924], [10.067, 6.281, 14.617], [5.534, 5.101, 19.996], [3.225, 6.747, 18.851], [1.538, 2.905, 16.166], [1.563, 5.196, 15.937]]}, "run_times": ["melt and quench of 2 cells with the learned potential PET-MAD, 64 runs (164 atoms): 2,047 to 6,307 s each on 4 vCPUs (AMD EPYC, Intel Xeon).", "r²SCAN relaxation, 128 runs (164 atoms): 174 to 1,179 s each on 16 vCPUs (AMD EPYC, Intel Xeon).", "HSE06 single point, 4 runs (164 atoms): 700 to 747 s each on 16 vCPUs (AMD EPYC)."]}